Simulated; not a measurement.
{"formula": "Ca3LaIr2", "space_group": "C2/m", "property": "Mössbauer parameters", "of": {"nucleus": "193Ir"}, "method": {"name": "r²SCAN", "program": "dft", "known_error": "These runs use's own PAW data, which differ from the ground state's."}, "notes": ["Spin–orbit coupling is left out, which can move the gradients at and beside Ir. In our tests it moved some heavy elements' by next to nothing, and Bi's in Bi₂Se₃ by over half."], "structure": {"cell": {"a": 19.922, "b": 4.148, "c": 8.268, "beta": 111.79}, "sites": [["Ca", "4i", 0.0251, 0, 0.3332], ["Ca", "4i", 0.3217, 0, 0.5622], ["Ca", "4i", 0.3993, 0, 0.9933], ["La", "4i", 0.1891, 0, 0.798], ["Ir", "4i", 0.203, 0, 0.2012], ["Ir", "4i", 0.4289, 0, 0.3815]], "relaxed_in": "r²SCAN", "starting_structure": "a calculated one from the Alexandria database"}, "values": {"sites": {"Ir1": {"isomer_shift_mm_per_s": 2.36, "quadrupole_splitting_mm_per_s": -1.53, "Vzz_1e21_V_per_m2": -9.37, "asymmetry": 0.61, "Vzz_axis": "towards a neighbouring La"}, "Ir2": {"isomer_shift_mm_per_s": 2.05, "quadrupole_splitting_mm_per_s": -1.94, "Vzz_1e21_V_per_m2": -12.0, "asymmetry": 0.58, "Vzz_axis": "towards a neighbouring Ir"}}, "mean_isomer_shift_mm_per_s": 2.21}, "ground_state": {"method": "r²SCAN", "program": "dft", "energy_above_hull_meV_per_atom": 31, "magnetic_order": "none"}, "notes_on_the_results": {"notes": ["The parameters are for atoms at rest. Velocities are for the γ ray of 73 keV. The splitting has the sign of eQVzz, for the ground level's tabulated quadrupole moment Q of +751 mb (Stone, IAEA, INDC(NDS)-0833, 2021). A site's number counts its element's sites in the structure's order.", "By Löwdin's projections in the DFT code, Ir1's d orbitals hold 8.32 electrons, and dxy + dx²−y² − (dxz + dyz)/2 − dz² is +0.01, with z along the axis of Vzz; Ir2's d orbitals hold 8.30 electrons, and dxy + dx²−y² − (dxz + dyz)/2 − dz² is +0.11, with z along the axis of Vzz. These counts move charge from anions to cations, so they compare only between sites with like neighbours, and to about 0.03 electron. A positive imbalance makes Vzz more positive, but uneven p orbitals, which aren't counted, often outweigh it.", "The isomer shift is against Ir metal, from the density at the nucleus by a straight line that is fitted to the measured shifts of 7 sites. So few sites make the known error itself unsure, and five of them are complex ions, which we calculated in salts of our own choice."]}, "run_times": {"this_property": ["r²SCAN single point with electric field gradients (12 atoms, 648 k-points): 3.4 min on 4 vCPUs (Intel Xeon).", "r²SCAN single point with electric field gradients on a coarser k-mesh as a check (12 atoms, 288 k-points): 37 s on 4 vCPUs (AMD EPYC).", "r²SCAN single point (12 atoms, 288 k-points): 20 s on 16 vCPUs (AMD EPYC).", "Together these used 21 vCPU-minutes."]}}